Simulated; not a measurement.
{"series": "Ions by the loss of NH2 from Pd(NH2)X, in the gas", "what_changes": "the ligand X", "about": "These values are gathered from the members' own records, and the series may have further members that aren't given here. A pair of members is compared in the methods that have both. The methods disagree on it if two put it in opposite orders, each by more than any stated margin, and it's otherwise too close to tell if one is within that margin. Signs are counted likewise. A percentage is null where the mean size is within the margin. Agreement between methods doesn't show that they're right.", "quantities": [{"quantity": "the threshold at 0 K of dissociative attachment, with the electron on what is lost, in eV", "methods_and_checks": ["A threshold is the least energy that an electron has to bring for the parts at rest, with no barrier or resonance calculated, and a negative one means that the step gives out energy. Single points in PySCF, in a triple-zeta basis with diffuse functions (quadruple zeta for CCSD(T)), on ωB97X-D3(BJ) structures, with a shared spin–orbit shift and, unless the value is vertical, zero-point energy. A member may never have been made. Each ion has the lowest form that any start reached. Other isomers weren't searched for, and may lie lower. Thresholds of attachment aren't checked against measurements."], "members": [{"member": "e⁻ + PdCp(NH2) → PdCp + NH2⁻ (X = Cp)", "note": "ωB97M-V is 0.37 eV from CCSD(T) for this value, so the main value is unsure. PdCp keeps 1 imaginary mode, of up to 122i cm⁻¹, which pushing the atoms that way didn't remove.", "ωB97M-V": 1.4, "PBE0-D3(BJ)": 1.7, "r²SCAN-D4": 1.95, "B2GP-PLYP-D3(BJ)": 1.8, "CCSD(T)": 1.77}, {"member": "e⁻ + Pd(allyl)(NH2) → Pd(allyl) + NH2⁻ (X = allyl, allyl)", "ωB97M-V": 2.06, "PBE0-D3(BJ)": 2.3, "r²SCAN-D4": 2.51, "B2GP-PLYP-D3(BJ)": 2.4, "CCSD(T)": 2.41}, {"member": "e⁻ + Pd(NH2)(acac) → Pd(acac) + NH2⁻ (X = acac, acetylacetonato)", "ωB97M-V": 1.39, "PBE0-D3(BJ)": 1.6, "r²SCAN-D4": 1.82, "B2GP-PLYP-D3(BJ)": 1.56}, {"member": "e⁻ + Pd(NH2)(hfac) → Pd(hfac) + NH2⁻ (X = hfac, hexafluoroacetylacetonato)", "ωB97M-V": 1.27, "PBE0-D3(BJ)": 1.49, "r²SCAN-D4": 1.71, "B2GP-PLYP-D3(BJ)": 1.44}], "agreement": {"margin": 0.05, "all methods": {"on_each_member's_sign": {"agree": 4, "disagree": 0}, "on_each_pair's_order": {"agree": 5, "disagree": 0, "too_close_to_tell": 1}}, "PBE0-D3(BJ) against ωB97M-V": {"on_each_member's_sign": {"agree": 4, "disagree": 0}, "on_each_pair's_order": {"agree": 5, "disagree": 0, "too_close_to_tell": 1}, "mean_difference": 0.242, "mean_absolute_difference_as_percent_of_the_mean_size": 15.8, "mean_absolute_difference_in_changes_between_members_as_percent_of_their_mean_size": 12.2}, "r²SCAN-D4 against ωB97M-V": {"on_each_member's_sign": {"agree": 4, "disagree": 0}, "on_each_pair's_order": {"agree": 5, "disagree": 0, "too_close_to_tell": 1}, "mean_difference": 0.467, "mean_absolute_difference_as_percent_of_the_mean_size": 30.6, "mean_absolute_difference_in_changes_between_members_as_percent_of_their_mean_size": 15.5}, "B2GP-PLYP-D3(BJ) against ωB97M-V": {"on_each_member's_sign": {"agree": 4, "disagree": 0}, "on_each_pair's_order": {"agree": 5, "disagree": 0, "too_close_to_tell": 1}, "mean_difference": 0.27, "mean_absolute_difference_as_percent_of_the_mean_size": 17.6, "mean_absolute_difference_in_changes_between_members_as_percent_of_their_mean_size": 36.1}, "CCSD(T) against ωB97M-V": {"on_each_member's_sign": {"agree": 2, "disagree": 0}, "on_each_pair's_order": {"agree": 1, "disagree": 0}, "mean_difference": 0.36, "mean_absolute_difference_as_percent_of_the_mean_size": 20.8, "mean_absolute_difference_in_changes_between_members_as_percent_of_their_mean_size": 3.0}}}, {"quantity": "the threshold at 0 K of dissociative ionisation, in eV", "methods_and_checks": ["A threshold is the least energy that an electron has to bring for the parts at rest, with no barrier or resonance calculated, and a negative one means that the step gives out energy. Single points in PySCF, in a triple-zeta basis with diffuse functions (quadruple zeta for CCSD(T)), on ωB97X-D3(BJ) structures, with a shared spin–orbit shift and, unless the value is vertical, zero-point energy. A member may never have been made. Each ion has the lowest form that any start reached. Other isomers weren't searched for, and may lie lower. The check that follows covers only the members that are marked as within it. On 16 measured thresholds of dissociative ionisation (of halomethanes, three hydrides and three carbonyls), ωB97M-V is off by a mean of 0.25 eV (2.1%), which passes the limit of 3% that was set beforehand, as do its trends."], "members": [{"member": "e⁻ + PdCp(NH2) → PdCp⁺ + NH2 + 2 e⁻ (X = Cp)", "note": "ωB97M-V is 0.37 eV from CCSD(T) for this value, so the main value is unsure.", "ωB97M-V": 9.05, "PBE0-D3(BJ)": 9.06, "r²SCAN-D4": 9.19, "B2GP-PLYP-D3(BJ)": 9.21, "CCSD(T)": 9.42}, {"member": "e⁻ + Pd(allyl)(NH2) → Pd(allyl)⁺ + NH2 + 2 e⁻ (X = allyl, allyl)", "ωB97M-V": 9.06, "PBE0-D3(BJ)": 9.2, "r²SCAN-D4": 9.4, "B2GP-PLYP-D3(BJ)": 9.27, "CCSD(T)": 9.36}, {"member": "e⁻ + Pd(NH2)(acac) → Pd(acac)⁺ + NH2 + 2 e⁻ (X = acac, acetylacetonato)", "ωB97M-V": 9.72, "PBE0-D3(BJ)": 9.61, "r²SCAN-D4": 9.58, "B2GP-PLYP-D3(BJ)": 9.72}, {"member": "e⁻ + Pd(NH2)(hfac) → Pd(hfac)⁺ + NH2 + 2 e⁻ (X = hfac, hexafluoroacetylacetonato)", "ωB97M-V": 10.84, "PBE0-D3(BJ)": 10.72, "r²SCAN-D4": 10.65, "B2GP-PLYP-D3(BJ)": 10.91}], "agreement": {"margin": 0.05, "all methods": {"on_each_member's_sign": {"agree": 4, "disagree": 0}, "on_each_pair's_order": {"agree": 5, "disagree": 1}}, "PBE0-D3(BJ) against ωB97M-V": {"on_each_member's_sign": {"agree": 4, "disagree": 0}, "on_each_pair's_order": {"agree": 5, "disagree": 0, "too_close_to_tell": 1}, "mean_difference": -0.02, "mean_absolute_difference_as_percent_of_the_mean_size": 1.0, "mean_absolute_difference_in_changes_between_members_as_percent_of_their_mean_size": 14.9}, "r²SCAN-D4 against ωB97M-V": {"on_each_member's_sign": {"agree": 4, "disagree": 0}, "on_each_pair's_order": {"agree": 5, "disagree": 0, "too_close_to_tell": 1}, "mean_difference": 0.0375, "mean_absolute_difference_as_percent_of_the_mean_size": 2.1, "mean_absolute_difference_in_changes_between_members_as_percent_of_their_mean_size": 31.0}, "B2GP-PLYP-D3(BJ) against ωB97M-V": {"on_each_member's_sign": {"agree": 4, "disagree": 0}, "on_each_pair's_order": {"agree": 5, "disagree": 0, "too_close_to_tell": 1}, "mean_difference": 0.11, "mean_absolute_difference_as_percent_of_the_mean_size": 1.1, "mean_absolute_difference_in_changes_between_members_as_percent_of_their_mean_size": 11.9}, "CCSD(T) against ωB97M-V": {"on_each_member's_sign": {"agree": 2, "disagree": 0}, "on_each_pair's_order": {"agree": 0, "disagree": 0, "too_close_to_tell": 1}, "mean_difference": 0.335, "mean_absolute_difference_as_percent_of_the_mean_size": 3.7, "mean_absolute_difference_in_changes_between_members_as_percent_of_their_mean_size": null}}}, {"quantity": "the threshold at 0 K of dissociative attachment, with the electron on what remains, in eV", "methods_and_checks": ["A threshold is the least energy that an electron has to bring for the parts at rest, with no barrier or resonance calculated, and a negative one means that the step gives out energy. Single points in PySCF, in a triple-zeta basis with diffuse functions (quadruple zeta for CCSD(T)), on ωB97X-D3(BJ) structures, with a shared spin–orbit shift and, unless the value is vertical, zero-point energy. A member may never have been made. Each ion has the lowest form that any start reached. Other isomers weren't searched for, and may lie lower. Thresholds of attachment aren't checked against measurements."], "members": [{"member": "e⁻ + PdCp(NH2) → PdCp⁻ (rearranged) + NH2 (X = Cp)", "note": "PdCp⁻ has 2 stretched or broken Pd–C bonds (3.37 Å). So this value isn't comparable with an intact ion's.", "ωB97M-V": 0.86, "PBE0-D3(BJ)": 0.94, "r²SCAN-D4": 1.12, "B2GP-PLYP-D3(BJ)": 0.93, "CCSD(T)": 1.12}, {"member": "e⁻ + Pd(allyl)(NH2) → Pd(allyl)⁻ (rearranged) + NH2 (X = allyl, allyl)", "note": "Pd(allyl)⁻ has 1 stretched or broken Pd–C bond (3.87 Å). So this value isn't comparable with an intact ion's.", "ωB97M-V": 1.94, "PBE0-D3(BJ)": 1.94, "r²SCAN-D4": 2.06, "B2GP-PLYP-D3(BJ)": 1.99, "CCSD(T)": 2.04}, {"member": "e⁻ + Pd(NH2)(acac) → Pd(acac)⁻ + NH2 (X = acac, acetylacetonato)", "ωB97M-V": 1.24, "PBE0-D3(BJ)": 1.46, "r²SCAN-D4": 1.74, "B2GP-PLYP-D3(BJ)": 1.27}, {"member": "e⁻ + Pd(NH2)(hfac) → Pd(hfac)⁻ + NH2 (X = hfac, hexafluoroacetylacetonato)", "ωB97M-V": 0.14, "PBE0-D3(BJ)": 0.31, "r²SCAN-D4": 0.54, "B2GP-PLYP-D3(BJ)": 0.15}], "agreement": {"margin": 0.05, "all methods": {"on_each_member's_sign": {"agree": 4, "disagree": 0}, "on_each_pair's_order": {"agree": 6, "disagree": 0}}, "PBE0-D3(BJ) against ωB97M-V": {"on_each_member's_sign": {"agree": 4, "disagree": 0}, "on_each_pair's_order": {"agree": 6, "disagree": 0}, "mean_difference": 0.117, "mean_absolute_difference_as_percent_of_the_mean_size": 11.2, "mean_absolute_difference_in_changes_between_members_as_percent_of_their_mean_size": 13.0}, "r²SCAN-D4 against ωB97M-V": {"on_each_member's_sign": {"agree": 4, "disagree": 0}, "on_each_pair's_order": {"agree": 6, "disagree": 0}, "mean_difference": 0.32, "mean_absolute_difference_as_percent_of_the_mean_size": 30.6, "mean_absolute_difference_in_changes_between_members_as_percent_of_their_mean_size": 22.1}, "B2GP-PLYP-D3(BJ) against ωB97M-V": {"on_each_member's_sign": {"agree": 4, "disagree": 0}, "on_each_pair's_order": {"agree": 6, "disagree": 0}, "mean_difference": 0.04, "mean_absolute_difference_as_percent_of_the_mean_size": 3.8, "mean_absolute_difference_in_changes_between_members_as_percent_of_their_mean_size": 3.5}, "CCSD(T) against ωB97M-V": {"on_each_member's_sign": {"agree": 2, "disagree": 0}, "on_each_pair's_order": {"agree": 1, "disagree": 0}, "mean_difference": 0.18, "mean_absolute_difference_as_percent_of_the_mean_size": 12.9, "mean_absolute_difference_in_changes_between_members_as_percent_of_their_mean_size": 14.8}}}]}